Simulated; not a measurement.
{"formula": "Fe2Al3Si", "space_group": "Fd-3m", "property": "magnetic moments under pressure", "method": {"name": "r²SCAN, from cells of slightly less and more volume with the shape and atoms relaxed, at 0 K", "program": "dft", "known_error": "In our tests of r²SCAN on three strongly magnetic metals, the net moment's fall with pressure was within 12% of the measured one in two of them, but three times too small in YFe₂, and in 29 crystals whose d ln m/d ln V was 1 or more, another meta-GGA found no magnetic order in half, and typically differed by a factor of two in the rest."}, "notes": ["The remaining notes are on the crystal's structure and ground state.", "r²SCAN puts the magnetic metals Cr, Fe and Co too low in energy beside many of their compounds, so one that has been made can seem unstable, most of all where that element is among its competing phases.", "r²SCAN can give a metal moments that are too large, or that the real one lacks, and can choose the wrong order."], "structure": {"origin_choice": 2, "cell": {"a": 10.727}, "sites": [["Fe", "32e", 0.2148, 0.2148, 0.2148], ["Al", "48f", 0.4232, 0.125, 0.125], ["Si", "16c", 0, 0, 0]], "relaxed_in": "r²SCAN", "starting_structure": "a calculated one from the Materials Project"}, "values": {"log_moment_slope_with_log_volume": 4.24, "hydrostatic_bulk_modulus_GPa": 134}, "ground_state": {"method": "r²SCAN", "program": "dft", "energy_above_hull_meV_per_atom": 8, "magnetic_order": "antiferromagnetic"}, "notes_on_the_results": {"notes": ["With 2% less and more volume (steps of 0.02 in ln V), and the shape and atoms relaxed, in the same magnetic order, the pressure changes by +2.82 and −2.55 GPa, which is a bulk modulus of 134 GPa.", "The integral of the spin density's size, which is 0.55 μB per atom, changes by −8.69% when squeezed and by +8.27% when stretched, so d ln m/d ln V is 4.24."]}, "run_times": {"this_property": ["r²SCAN relaxation in a fixed cell, 3 runs (24 atoms, 7×7×7 k-mesh, spin-polarised): from 45 s (2 steps) to 85 s (3 steps) on 16 vCPUs (AMD EPYC), summing to 3.1 min."]}}